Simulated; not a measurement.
{"formula": "BiOI", "space_group": "P4/nmm", "property": "the optical frequencies, with the atoms that move in each", "method": {"name": "lattice dynamics at Γ, starting from the crystal as relaxed in rVV10", "program": "VASP 6.6.1", "run_in": "rVV10", "as_run": ["VASP calculated the vibrations at Γ from displacements in rVV10, for the relaxed crystal."], "in_general": "The harmonic frequencies at the zone centre of the primitive cell are calculated in the ground state's own method and magnetic order, for a metal or an insulator. They leave out the longitudinal shift, anharmonicity and the rest of the zone, so they can't show that a crystal is stable. Against 15 or more crystals' measurements, r²SCAN's and HSE06's highest frequency was typically 2 or 3% off, more if soft. Our DFT code gives the force constants, or VASP the forces on displaced atoms, from which our own scripts take them. The scripts impose the crystal's symmetry and the acoustic sum rule, and find the modes."}, "notes": ["VASP calculated the vibrations at Γ from displacements in rVV10, for the relaxed crystal."], "values": {"lowest_optical_vibration_at_Γ_in_cm⁻¹": 45, "highest_vibration_at_Γ_without_the_longitudinal_shift_in_cm⁻¹": 411}, "structure": {"origin_choice": 2, "cell": {"a": 4.06, "c": 9.308}, "sites": [["Bi", "2c", 0.25, 0.25, 0.1339], ["O", "2a", 0.75, 0.25, 0], ["I", "2c", 0.25, 0.25, 0.6638]], "relaxed_in": "rVV10", "starting_structure": "a measured one from the Crystallography Open Database"}, "notes_on_the_results": {"notes": ["Optical vibrations at Γ in cm⁻¹, each with the element that has the largest share of its kinetic energy: 45 (×2, 62% I), 58 (×2, 94% I), 63 (×2, 94% Bi), 87 (92% I), 91 (64% I), 145 (92% Bi), 236 (×2, 95% O), 336 (100% O), 382 (×2, 100% O), 411 (95% O). In a polar crystal these are the transverse frequencies.", "Each element's frequency in cm⁻¹, if one of its atoms moved in every primitive cell, all in step, with the other atoms held, as a root mean square over sites and directions: Bi 85, O 334 and I 66. The root mean square of all the frequencies at Γ, with the three acoustic ones as zero, is 203 cm⁻¹."]}, "run_times": {"this_calculation": ["VASP, rVV10 forces in one displaced cell for Γ phonons, 8 runs (6 atoms, 100 k-points): 25 to 77 s each on 16 vCPUs (AMD EPYC), summing to 6.9 min."]}}